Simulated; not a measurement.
{"material": "PdSn₃ on AlN(0001)", "family": "contacts to nitride semiconductors", "design": {"semiconductor": "AlN", "face": "(0001)", "contact": "PdSn3"}, "name": "PdSn₃ on AlN(0001)", "semiconductor": "AlN", "semiconductor_face": "(0001)", "contact": "PdSn3", "contact_structure": "relaxed from COD 1536193", "contact_space_group": "Cmce", "spin": "none, so any magnetic order is left out", "terminating_element": null, "segregated_element": null, "method": "Periodic cells of alternating semiconductor and contact, each with two interfaces and its own orientation of the contact, which takes the strain. The learned potential PET-MAD chose each cell's endings and arrangement. Our DFT code then relaxed all but the semiconductor's middle in r²SCAN (PAW, 480 eV). A barrier joins r²SCAN's Fermi level to the bulk's HSE06 band edges through the electrostatic potential in that middle, with spin–orbit coupling in the valence edge. It is the named face's, and the interface energy is the mean of that face's and the opposite one's. The interface energy is against the bulk semiconductor and the strained contact, whose strain energy is the learned potential's, at the chemical potentials given, which are in the middle of any range that is left free, and against the pure element for any added atoms. That with no reservoir has each cell at the potentials that favour it least, of those that the two crystals allow. A relaxation has settled once its forces are under 0.12 eV/Å and the next step promises under 0.03 eV, or once they are under 0.35 eV/Å and two steps have gained under 0.03 eV.", "check_against_measurements": {"summary": "This method failed its comparison with measurements on such contacts. Against published electron barriers of 13 contacts on GaN and AlN, it was 1.16 eV off (root mean square), though studies of n-type and p-type layers differ by more than that among themselves. Within one study, the difference between two contacts was 1.00 eV off, which is worse than the 0.42 eV of predicting none. AlGaN₂, BN, most compounds and interface energies are unchecked. That comparison came before the search was made to favour stoichiometric faces, and a rerun of most of its cases was still worse than predicting none. The calculated gaps of GaN and AlN are 3.15 and 5.61 eV, against a measured 3.43 (Liu et al., MRS Proceedings) and 6.02 (Physical Review B 82, 075208, 2010). So these values are this method's, and aren't known to be a real contact's.", "properties": {}}, "notes": ["with one cell, the barrier is that of the arrangement found, and another search could give a different one", "on this polar face the barrier is rough, as the potential's slope in the semiconductor's middle is followed in a straight line to the face", "every interface is clean and at 0 K; the search lets the outer 3 to 4 Å of each crystal mix, which for a reactive metal can take up most or all of the contact, as that may be only 11 Å thick", "the search is short and can miss the lowest arrangement, and the barriers have no image lowering or band bending", "the k-mesh is shifted to leave out the zone's centre, so states at a band's very edge aren't sampled; a negative barrier means that the Fermi level lies in the band, and its size is rough", "VASP supplied the band edges' small steps from the k-mesh to the true extrema, and the spin–orbit shift", "in choosing the cells, any more or less N than a stoichiometric face has was priced at whichever end of the semiconductor's range of chemical potentials favours it least", "the search could add or remove outer atoms, so the element that meets the contact needn't be the one that usually ends this face"], "electron_barrier_eV": 2.29, "hole_barrier_eV": 3.32, "hse06_band_gap_eV": 5.61, "interface_energy_J_per_m2": 1.82, "interface_energy_with_no_reservoir_J_per_m2": 1.96, "values_are": "means over the cells", "cells_without_a_result": 0, "barrier_standard_error_eV": 0.27, "barrier_standard_error_is": "from the 0.27 eV by which such a contact's cells usually scatter", "chemical_potentials_against_the_elements_eV": {"Al": -1.63, "N": -1.63, "Pd": -0.6, "Sn": -0.2}, "cells": [{"contact_face": "(201)", "contact_strains_percent": [-0.9, -4.2], "area_angstrom2": 66.8, "formula": "Al72N72Pd12Sn30", "electron_barrier_eV": 2.29, "hole_barrier_eV": 3.32, "interface_energy_J_per_m2": 1.82, "rough_electron_barrier_at_the_opposite_face_eV": 3.2, "k_mesh": [4, 4, 1], "largest_force_eV_per_angstrom": 0.078, "relaxation_settled": true, "thickest_mixed_layer_angstrom": 0.0, "contact_atoms": 42, "contact_atoms_over_3.6_angstrom_from_the_semiconductors": 27, "structure_from_the_learned_potential": {"lattice_angstrom": [[-6.212, 0.0, 0.0], [3.106, -10.759, 0.0], [-1.235, -2.045, 37.226]], "species": ["Sn", "Sn", "Pd", "Pd", "Sn", "Sn", "Sn", "Sn", "Pd", "Sn", "Pd", "Sn", "N", "N", "N", "N", "N", "N", "N", "N", "Al", "Al", "Al", "Al", "Al", "Al", "Al", "Al", "N", "N", "N", "N", "N", "N", "N", "N", "Al", "Al", "Al", "Al", "Al", "Al", "Al", "Al", "N", "N", "N", "N", "N", "N", "N", "N", "Al", "Al", "Al", "Al", "Al", "Al", "Al", "Al", "N", "N", "N", "N", "N", "N", "N", "N", "Al", "Al", "Al", "Al", "Al", "Al", "Al", "Al", "N", "N", "N", "N", "N", "N", "N", "N", "Al", "Al", "Al", "Al", "Al", "Al", "Al", "Al", "N", "N", "N", "N", "N", "N", "N", "N", "Al", "Al", "Al", "Al", "Al", "Al", "Al", "Al", "N", "N", "N", "N", "N", "N", "N", "N", "Al", "Al", "Al", "Al", "Al", "Al", "Al", "Al", "N", "N", "N", "N", "N", "N", "N", "N", "Al", "Al", "Al", "Al", "Al", "Al", "Al", "Al", "N", "N", "N", "N", "N", "N", "N", "N", "Al", "Al", "Al", "Al", "Al", "Al", "Al", "Al", "Pd", "Pd", "Sn", "Sn", "Sn", "Sn", "Sn", "Sn", "Pd", "Pd", "Sn", "Sn", "Sn", "Sn", "Sn", "Sn", "Pd", "Pd", "Sn", "Sn", "Sn", "Sn", "Sn", "Sn", "Pd", "Pd", "Sn", "Sn", "Sn", "Sn"], "cartesian_positions_angstrom": [[-3.967, -2.49, -15.044], [-1.448, -7.713, -14.944], [-0.177, -3.632, -14.358], [2.718, -9.499, -14.642], [-0.092, -10.668, -12.365], [1.576, -8.095, -12.493], [-0.089, -5.559, -12.453], [-6.128, -0.218, -12.439], [-4.409, -2.489, -12.465], [-1.694, -2.62, -12.402], [-1.485, -7.983, -12.406], [-3.192, -5.355, -12.394], [-6.214, -0.004, -10.259], [1.558, -8.085, -10.284], [0.002, -10.757, -10.213], [-0.01, -5.386, -10.281], [-1.549, -2.695, -10.246], [-1.55, -8.074, -10.207], [-4.65, -2.684, -10.233], [-3.12, -5.381, -10.233], [-3.087, -8.962, -9.68], [0.029, -3.582, -9.692], [-0.013, -8.951, -9.653], [-4.66, -0.921, -9.647], [-1.55, -0.895, -9.642], [-1.562, -6.3, -9.663], [1.543, -6.29, -9.664], [-3.128, -3.577, -9.656], [-3.112, -8.97, -7.775], [-1.55, -0.901, -7.763], [-4.662, -0.891, -7.758], [0.008, -8.966, -7.76], [0.001, -3.593, -7.785], [1.548, -6.281, -7.779], [-1.555, -6.271, -7.769], [-3.102, -3.589, -7.764], [-1.554, -8.07, -7.18], [-4.66, -2.691, -7.175], [-3.106, -10.756, -7.162], [1.555, -8.073, -7.165], [-0.0, -10.758, -7.166], [-1.548, -2.698, -7.17], [-3.107, -5.381, -7.172], [-0.004, -5.379, -7.172], [-1.554, -8.07, -5.279], [-3.108, -5.382, -5.278], [-4.66, -2.692, -5.277], [1.554, -8.068, -5.273], [0.0, -5.38, -5.276], [-1.551, -2.693, -5.276], [-3.105, -0.002, -5.273], [-0.002, 0.0, -5.27], [-3.106, -8.965, -4.677], [1.553, -6.276, -4.677], [0.001, -3.588, -4.677], [-0.001, -8.966, -4.68], [-1.554, -6.278, -4.681], [-3.106, -3.588, -4.68], [-4.659, -0.898, -4.679], [-1.554, -0.899, -4.677], [-3.106, -8.966, -2.781], [1.553, -6.276, -2.781], [0.0, -3.586, -2.781], [0.0, -8.966, -2.781], [-1.553, -6.276, -2.781], [-3.106, -3.586, -2.781], [-4.659, -0.897, -2.781], [-1.553, -0.897, -2.781], [-1.553, -8.069, -2.193], [-3.106, -5.38, -2.193], [-4.659, -2.69, -2.193], [1.553, -8.069, -2.193], [0.0, -5.38, -2.193], [-1.553, -2.69, -2.193], [-3.106, 0.0, -2.193], [0.0, 0.0, -2.193], [-1.553, -8.069, -0.294], [-3.106, -5.38, -0.294], [-4.659, -2.69, -0.294], [1.553, -8.069, -0.294], [0.0, -5.38, -0.294], [-1.553, -2.69, -0.294], [-3.106, 0.0, -0.294], [0.0, 0.0, -0.294], [-3.106, -8.966, 0.294], [1.553, -6.276, 0.294], [0.0, -3.586, 0.294], [0.0, -8.966, 0.294], [-1.553, -6.276, 0.294], [-3.106, -3.586, 0.294], [-4.659, -0.897, 0.294], [-1.553, -0.897, 0.294], [-3.106, -8.966, 2.193], [1.553, -6.276, 2.193], [0.0, -3.586, 2.193], [0.0, -8.966, 2.193], [-1.553, -6.276, 2.193], [-3.106, -3.586, 2.193], [-4.659, -0.897, 2.193], [-1.553, -0.897, 2.193], [-1.553, -8.069, 2.781], [-3.106, -5.38, 2.781], [-4.659, -2.69, 2.781], [1.553, -8.069, 2.781], [0.0, -5.38, 2.781], [-1.553, -2.69, 2.781], [-3.106, 0.0, 2.781], [0.0, 0.0, 2.781], [-1.552, -8.073, 4.694], [-3.106, -5.38, 4.689], [-4.66, -2.686, 4.69], [1.553, -8.072, 4.694], [-0.0, -5.38, 4.685], [-1.552, -2.688, 4.685], [-3.107, 0.001, 4.703], [0.001, 0.002, 4.701], [-3.106, -8.962, 5.268], [1.551, -6.276, 5.252], [-0.001, -3.588, 5.254], [0.001, -8.962, 5.268], [-1.551, -6.277, 5.253], [-3.105, -3.583, 5.25], [-4.66, -0.899, 5.266], [-1.551, -0.9, 5.258], [-3.103, -3.58, 7.158], [1.55, -6.274, 7.164], [-1.55, -6.278, 7.166], [0.0, -3.592, 7.167], [-1.55, -0.901, 7.179], [-4.66, -0.899, 7.203], [-3.105, -8.959, 7.201], [0.003, -8.957, 7.201], [-3.106, -5.373, 7.698], [-0.001, -5.38, 7.728], [-4.659, -2.714, 7.731], [-1.549, -2.701, 7.742], [-0.01, 0.002, 7.73], [-3.095, 0.002, 7.719], [1.557, -8.048, 7.754], [-1.553, -8.055, 7.752], [-3.109, -5.374, 9.595], [-1.545, -2.707, 9.661], [-0.008, -5.398, 9.655], [-4.66, -2.719, 9.67], [-0.009, -0.007, 9.682], [-3.097, 0.0, 9.662], [1.559, -8.032, 9.703], [-1.552, -8.045, 9.708], [-4.652, -0.924, 10.089], [-3.11, -8.949, 10.25], [0.01, -8.955, 10.211], [-1.581, -6.226, 10.225], [1.567, -6.213, 10.251], [-1.562, -0.934, 10.241], [-3.093, -3.63, 10.298], [-0.008, -3.629, 10.334], [-4.637, -4.342, 12.516], [-1.606, -4.287, 12.536], [-3.059, -1.862, 12.807], [0.063, -2.076, 13.087], [-3.106, -6.604, 12.851], [-2.966, -9.745, 12.941], [0.03, -9.17, 12.94], [-0.006, -6.291, 13.526], [1.886, -8.214, 14.741], [-1.659, -2.099, 15.233], [-3.421, -4.15, 15.008], [-3.329, 0.035, 15.511], [2.884, -10.559, 15.991], [-2.552, -7.059, 16.34], [0.456, -6.526, 16.589], [0.572, -2.883, 16.565], [-1.568, -4.547, 16.959], [-4.738, -0.626, 18.162], [-2.56, -2.227, 18.024], [0.259, -9.155, 18.151], [-2.73, -8.881, 18.746], [-3.55, -5.292, 18.775], [-0.343, -4.79, 19.338], [-0.521, -1.226, 19.986], [-4.535, -2.948, 20.005], [1.527, -9.33, 20.558], [-3.679, -0.349, 20.828], [-0.368, -7.356, 20.911], [-3.433, -6.887, 21.358], [-2.239, -3.344, 21.542]]}, "structure_relaxed_in_r2scan": {"lattice_angstrom": [[-6.212, 0.0, 0.0], [3.106, -10.759, 0.0], [-1.201, -1.904, 36.985]], "species": ["Sn", "Sn", "Pd", "Pd", "Sn", "Sn", "Sn", "Sn", "Pd", "Sn", "Pd", "Sn", "N", "N", "N", "N", "N", "N", "N", "N", "Al", "Al", "Al", "Al", "Al", "Al", "Al", "Al", "N", "N", "N", "N", "N", "N", "N", "N", "Al", "Al", "Al", "Al", "Al", "Al", "Al", "Al", "N", "N", "N", "N", "N", "N", "N", "N", "Al", "Al", "Al", "Al", "Al", "Al", "Al", "Al", "N", "N", "N", "N", "N", "N", "N", "N", "Al", "Al", "Al", "Al", "Al", "Al", "Al", "Al", "N", "N", "N", "N", "N", "N", "N", "N", "Al", "Al", "Al", "Al", "Al", "Al", "Al", "Al", "N", "N", "N", "N", "N", "N", "N", "N", "Al", "Al", "Al", "Al", "Al", "Al", "Al", "Al", "N", "N", "N", "N", "N", "N", "N", "N", "Al", "Al", "Al", "Al", "Al", "Al", "Al", "Al", "N", "N", "N", "N", "N", "N", "N", "N", "Al", "Al", "Al", "Al", "Al", "Al", "Al", "Al", "N", "N", "N", "N", "N", "N", "N", "N", "Al", "Al", "Al", "Al", "Al", "Al", "Al", "Al", "Pd", "Pd", "Sn", "Sn", "Sn", "Sn", "Sn", "Sn", "Pd", "Pd", "Sn", "Sn", "Sn", "Sn", "Sn", "Sn", "Pd", "Pd", "Sn", "Sn", "Sn", "Sn", "Sn", "Sn", "Pd", "Pd", "Sn", "Sn", "Sn", "Sn"], "cartesian_positions_angstrom": [[-3.988, -2.439, -14.95], [-1.512, -7.739, -14.898], [-0.248, -3.594, -14.481], [2.633, -9.492, -14.611], [-0.124, -10.707, -12.389], [1.455, -8.084, -12.477], [-0.043, -5.44, -12.458], [-6.133, -0.25, -12.446], [-4.472, -2.579, -12.396], [-1.698, -2.602, -12.384], [-1.406, -7.877, -12.358], [-3.13, -5.405, -12.419], [-6.215, 0.001, -10.244], [1.558, -8.076, -10.275], [-0.006, -10.752, -10.199], [0.0, -5.37, -10.243], [-1.554, -2.694, -10.212], [-1.545, -8.061, -10.172], [-4.656, -2.683, -10.18], [-3.112, -5.377, -10.219], [-3.086, -8.958, -9.69], [0.021, -3.578, -9.669], [-0.011, -8.952, -9.657], [-4.662, -0.91, -9.646], [-1.555, -0.888, -9.646], [-1.553, -6.283, -9.667], [1.549, -6.277, -9.665], [-3.127, -3.582, -9.652], [-3.112, -8.968, -7.768], [-1.551, -0.899, -7.75], [-4.662, -0.888, -7.741], [0.011, -8.964, -7.75], [-0.001, -3.59, -7.755], [1.551, -6.281, -7.764], [-1.552, -6.267, -7.753], [-3.103, -3.588, -7.744], [-1.553, -8.067, -7.19], [-4.66, -2.688, -7.177], [-3.108, -10.753, -7.167], [1.558, -8.071, -7.168], [0.001, -10.755, -7.169], [-1.551, -2.695, -7.168], [-3.105, -5.38, -7.172], [-0.002, -5.378, -7.171], [-1.553, -8.069, -5.276], [-3.108, -5.38, -5.267], [-4.659, -2.688, -5.268], [1.555, -8.066, -5.266], [0.002, -5.379, -5.267], [-1.552, -2.688, -5.265], [-3.105, 0.001, -5.266], [-0.001, 0.003, -5.264], [-3.104, -8.964, -4.684], [1.553, -6.275, -4.682], [0.001, -3.586, -4.684], [-0.001, -8.964, -4.687], [-1.553, -6.278, -4.688], [-3.107, -3.586, -4.686], [-4.659, -0.896, -4.686], [-1.553, -0.896, -4.683], [-3.106, -8.966, -2.781], [1.553, -6.276, -2.781], [0.0, -3.586, -2.781], [0.0, -8.966, -2.781], [-1.553, -6.276, -2.781], [-3.106, -3.586, -2.781], [-4.659, -0.897, -2.781], [-1.553, -0.897, -2.781], [-1.553, -8.069, -2.193], [-3.106, -5.38, -2.193], [-4.659, -2.69, -2.193], [1.553, -8.069, -2.193], [0.0, -5.38, -2.193], [-1.553, -2.69, -2.193], [-3.106, 0.0, -2.193], [0.0, 0.0, -2.193], [-1.553, -8.069, -0.294], [-3.106, -5.38, -0.294], [-4.659, -2.69, -0.294], [1.553, -8.069, -0.294], [0.0, -5.38, -0.294], [-1.553, -2.69, -0.294], [-3.106, 0.0, -0.294], [0.0, 0.0, -0.294], [-3.106, -8.966, 0.294], [1.553, -6.276, 0.294], [0.0, -3.586, 0.294], [0.0, -8.966, 0.294], [-1.553, -6.276, 0.294], [-3.106, -3.586, 0.294], [-4.659, -0.897, 0.294], [-1.553, -0.897, 0.294], [-3.106, -8.966, 2.193], [1.553, -6.276, 2.193], [0.0, -3.586, 2.193], [0.0, -8.966, 2.193], [-1.553, -6.276, 2.193], [-3.106, -3.586, 2.193], [-4.659, -0.897, 2.193], [-1.553, -0.897, 2.193], [-1.553, -8.069, 2.781], [-3.106, -5.38, 2.781], [-4.659, -2.69, 2.781], [1.553, -8.069, 2.781], [0.0, -5.38, 2.781], [-1.553, -2.69, 2.781], [-3.106, 0.0, 2.781], [0.0, 0.0, 2.781], [-1.551, -8.078, 4.687], [-3.105, -5.383, 4.682], [-4.66, -2.688, 4.682], [1.555, -8.076, 4.687], [-0.0, -5.383, 4.677], [-1.549, -2.689, 4.68], [-3.105, -0.003, 4.692], [0.003, -0.002, 4.691], [-3.104, -8.971, 5.279], [1.551, -6.282, 5.259], [0.002, -3.591, 5.264], [0.003, -8.971, 5.278], [-1.55, -6.284, 5.26], [-3.104, -3.584, 5.257], [-4.658, -0.9, 5.279], [-1.55, -0.901, 5.274], [-3.103, -3.584, 7.148], [1.548, -6.284, 7.155], [-1.551, -6.292, 7.157], [0.003, -3.6, 7.163], [-1.548, -0.904, 7.181], [-4.657, -0.903, 7.196], [-3.103, -8.973, 7.195], [0.006, -8.972, 7.191], [-3.106, -5.379, 7.708], [-0.003, -5.39, 7.748], [-4.657, -2.713, 7.761], [-1.548, -2.706, 7.76], [-0.003, -0.009, 7.776], [-3.095, -0.009, 7.767], [1.558, -8.061, 7.77], [-1.548, -8.071, 7.772], [-3.109, -5.379, 9.575], [-1.543, -2.72, 9.649], [-0.016, -5.416, 9.652], [-4.659, -2.723, 9.668], [0.0, -0.012, 9.704], [-3.092, -0.008, 9.688], [1.563, -8.044, 9.689], [-1.541, -8.066, 9.699], [-4.645, -0.943, 10.208], [-3.104, -8.955, 10.277], [0.024, -8.964, 10.252], [-1.594, -6.242, 10.242], [1.573, -6.217, 10.273], [-1.55, -0.965, 10.312], [-3.09, -3.638, 10.31], [-0.009, -3.639, 10.343], [-4.71, -4.404, 12.465], [-1.622, -4.318, 12.571], [-3.109, -1.889, 12.733], [0.013, -2.015, 12.943], [-3.129, -6.602, 12.748], [-2.964, -9.658, 12.994], [0.064, -9.063, 12.982], [-0.039, -6.218, 13.686], [1.953, -8.072, 14.736], [-1.648, -2.137, 15.116], [-3.373, -4.228, 14.918], [-3.523, -0.116, 15.303], [2.679, -10.556, 15.925], [-2.504, -6.976, 16.341], [0.507, -6.408, 16.664], [0.604, -2.873, 16.475], [-1.555, -4.504, 16.955], [-4.74, -0.436, 17.902], [-2.576, -2.153, 17.869], [0.462, -9.184, 17.77], [-2.536, -8.689, 18.728], [-3.646, -5.188, 18.704], [-0.54, -4.653, 19.439], [-0.54, -1.085, 19.77], [-4.624, -2.804, 19.696], [1.53, -9.236, 20.291], [-3.737, -0.192, 20.589], [-0.546, -7.45, 20.653], [-3.645, -6.778, 21.256], [-2.412, -3.116, 21.357]]}}], "notes_on_the_results": {"notes": ["the search could add or remove atoms at the chemical potentials given, as if from a reservoir, and the interface energy includes what that gained; had the two crystals been their only source, with pure elements left over, the same cells would give 1.96 J/m², or less if those elements reacted in turn"]}, "run_times": ["structure search with the learned potential PET-MAD (186 atoms): 1,129 s on 16 vCPUs (AMD EPYC).", "r²SCAN relaxation in our DFT code (186 atoms): 274 s on 16 vCPUs (AMD EPYC).", "r²SCAN single point in our DFT code (186 atoms): 690 s on 16 vCPUs (AMD EPYC)."]}